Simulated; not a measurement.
{"formula": "La5W2O12", "space_group": "C2/m", "property": "lattice thermal conductivity", "of": {"temperature_K": 300}, "method": {"name": "harmonic phonons by finite displacements in r²SCAN+U", "program": "Our DFT code for the forces and phonopy 4.13 for the interpolation, with our own scripts for the force constants and sums", "known_error": "In our tests of r²SCAN, 11 of 136 crystals with a measured structure had an imaginary mode, and in 7 crystals whose lowest mode was at 20i to 73i cm⁻¹, VASP's lay within 9 cm⁻¹ of it."}, "notes": ["The values leave out spin–orbit coupling.", "The remaining notes are on the crystal's structure and ground state.", "r²SCAN+U can choose the wrong magnetic order, or give one to a crystal that really has none.", "A U works against bonds between atoms of Mo or W, and favours moments in their place: in our tests with r²SCAN, it removed the pairs of MoO₂'s measured structure, and took the real La₂Mo₂O₇ from 9 to 67 meV per atom above the hull. This crystal has such bonds, so its energy above the hull is probably too high."], "caution": "Some of these results are doubtful; see the notes after them.", "values": {"conductivity_W_per_m_K": null}, "structure": {"cell": {"a": 12.998, "b": 5.899, "c": 8.003, "beta": 107.92}, "sites": [["La", "2a", 0, 0, 0], ["La", "4i", 0.3106, 0, 0.1433], ["La", "4i", 0.3135, 0, 0.671], ["W", "4h", 0, 0.2149, 0.5], ["O", "4i", 0.0017, 0, 0.6963], ["O", "4i", 0.4998, 0, 0.335], ["O", "8j", 0.1572, 0.2512, 0.0798], ["O", "8j", 0.1555, 0.2503, 0.5754]], "relaxed_in": "r²SCAN+U (U = 3 eV on W)", "starting_structure": "a calculated one from the Alexandria database"}, "ground_state": {"method": "r²SCAN+U", "program": "our DFT code", "energy_above_hull_meV_per_atom": 29, "magnetic_order": "ferromagnetic", "kind_of_order_is_decided_in_this_method": false}, "notes_on_the_results": {"notes": ["No conductivity was calculated, since the Boltzmann equation needs every phonon to be real.", "There are imaginary modes at 6 of the 6 wavevectors that were calculated. The lowest calculated mode is 1682i cm⁻¹ at Γ. It has 100% of its kinetic energy on O, and moves the atoms mostly along a. O moves furthest. So the crystal, as calculated, would distort at 0 K. But the noise in the force constants is put at 17.06 eV/Å², far above the usual. With a Hubbard U that can mean that the slightest shifts rearrange the electrons, so that the forces aren't proportional to them. The size of that frequency then means little.", "With a Hubbard U, so large an imaginary mode, beside unusually noisy force constants, probably means that the electrons' calculated state is itself unstable, or nearly so, to an order of charges or orbitals that its cell or symmetry leaves out. It then doesn't show that the real crystal distorts. So none of its frequencies counts as a value.", "The remaining notes are on the crystal's structure and ground state.", "The lowest calculated mixture of competing phases rests on the fitted energy of W, with which that metal's compounds are usually off by 0.1 eV for each of its atoms, and seldom by over 0.3. Alloys and other metal-rich compounds of W are left out in r²SCAN+U, and one of them might lower the mixture.", "The magnetic order is undecided, since the lowest states are too close to rank with confidence.", "The gap depends on the order: in r²SCAN+U and on the same k-points, another state, with opposed spins and no net moment, has a gap that is 0.10 eV wider.", "Where a spin is spread over several atoms, as here, the gap in r²SCAN+U was mostly from a tenth to nearly all of HSE06's in our tests."]}, "run_times": {"this_property": ["Our DFT code, r²SCAN+U single point, 150 runs (spin-polarised): from 32 s (19 atoms, 120 k-points) to 9.9 min (38 atoms, 60 k-points) on 16 vCPUs, summing to 9.7 h.", "Our DFT code, PBEsol+U single point, 2 runs (19 atoms, spin-polarised): 54 s (36 k-points) and 78 s (135 k-points) on 4 vCPUs.", "Our DFT code, PBEsol+U relaxation (19 atoms, 36 k-points, spin-polarised, 8 steps): 94 s on 4 vCPUs (AMD EPYC 9R45).", "Our DFT code, PBEsol+U single point with band energies, 2 runs (19 atoms, 135 k-points, spin-polarised): 71 s (bands at 22 k-points) and 3.9 min (bands at 94 k-points) on 4 vCPUs.", "Our DFT code, PBEsol+U DFPT permittivity and Born charges with their ground state (19 atoms, 100 k-points, 120-point k-mesh for the field's response in a reduced basis, spin-polarised): 4.0 min on 16 vCPUs (AMD EPYC).", "phonopy, phonon spectrum and thermal properties from given force constants (19 atoms): 22 s on 4 vCPUs (Intel Xeon).", "phonopy, phonon density of states from given force constants (19 atoms): 10 s on 4 vCPUs (Intel Xeon).", "Together these used 156 vCPU-hours."]}}